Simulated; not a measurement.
{"formula": "Cd2OSe", "space_group": "I-42d", "property": "band gap", "method": {"name": "HSE06, without phonons or spin–orbit coupling, but for the values that name the coupling", "program": "dft"}, "notes": ["The change that spin–orbit coupling makes to the gap is from HSE06 made self-consistent with it."], "structure": {"cell": {"a": 5.609, "c": 10.962}, "sites": [["Cd", "8d", 0.1815, 0.25, 0.125], ["O", "4a", 0, 0, 0], ["Se", "4b", 0, 0, 0.5]], "relaxed_in": "r²SCAN", "starting_structure": "a calculated one from the Alexandria database"}, "values": {"band_gap_eV": 0.84, "gap_type": "direct", "valence_top_at": "Γ", "conduction_bottom_at": "Γ", "least_direct_gap_eV": 0.84, "band_gap_with_spin_orbit_eV": 0.81, "least_direct_gap_with_spin_orbit_eV": 0.81}, "ground_state": {"method": "r²SCAN", "program": "dft", "energy_above_hull_meV_per_atom": 84, "band_gap_eV": 0.29, "magnetic_order": "none"}, "notes_on_the_results": {"on_the_method": {"known_error": "In our tests on 27 semiconductors to which it gave under 1 eV, HSE06 missed the measured gap by 0.2 eV on average."}}, "run_times": {"this_property": ["HSE06 single point (8 atoms, 5×5×5 k-mesh): 14 s on 16 vCPUs (AMD EPYC).", "HSE06 single point with band energies (8 atoms, 5×5×5 k-mesh, bands at 3 k-points): 45 s on 16 vCPUs (AMD EPYC).", "r²SCAN+SOC single point with band energies (8 atoms, 75 k-points, with a search for the band edges over many further k-points): 15 s on 16 vCPUs (AMD EPYC).", "HSE06+SOC single point (8 atoms, 5×5×5 k-mesh): 2.8 min on 16 vCPUs (AMD EPYC).", "HSE06+SOC single point with band energies (8 atoms, 5×5×5 k-mesh, bands at 3 k-points): 3.8 min on 32 vCPUs (AMD EPYC).", "Together these used 3.1 vCPU-hours."]}}